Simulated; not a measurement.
{"formula": "Y10CoAl3", "space_group": "P6_3/mmc", "property": "Bader charges", "method": {"name": "r²SCAN, with Bader's analysis of the density", "program": "our DFT code", "known_error": "In our tests on over 100 crystals, our DFT code's and VASP's mean charges of an element differed by 0.01 e in the median, and by about 0.3 e at most, in perchlorates, where our DFT code's match a calculation with all the electrons."}, "notes": ["A Bader charge is not an oxidation state: in a salt it's usually smaller, and in an alloy it also counts how the atoms share the space.", "Our own script averages the atoms' charges, and gives any maximum of the density on a bond between two like atoms of a non-metal or metalloid to those atoms.", "Electrons between the atoms, as in an electride, count as an atom's unless the density has a maximum there.", "The remaining notes are on the crystal's structure and ground state.", "r²SCAN puts the magnetic metals Cr, Fe and Co too low in energy beside many of their compounds, so one that has been made can seem unstable, most of all where that element is among its competing phases.", "r²SCAN can give a metal moments that are too large, or that the real one lacks, and can choose the wrong order."], "caution": "Some of these results are doubtful; see the notes after them.", "values": {"mean_charges_e": {"Y": null, "Co": -2.92, "Al": -1.96}, "mean_basin_volumes_Å3": {"Y": 22.5, "Co": 33.2, "Al": 36.7}, "electrons_outside_the_atoms_per_formula_unit": null}, "structure": {"cell": {"a": 9.597, "c": 9.586}, "sites": [["Y", "2a", 0, 0, 0], ["Y", "6h", 0.5421, 0.0842, 0.25], ["Y", "12k", 0.2092, 0.4184, 0.0638], ["Co", "2c", "1/3", "2/3", 0.25], ["Al", "6h", 0.8867, 0.7734, 0.25]], "relaxed_in": "r²SCAN", "starting_structure": "a calculated one from the Materials Cloud three-dimensional crystals database, as copied in the data set Massive Atomic Diversity"}, "ground_state": {"method": "r²SCAN", "program": "our DFT code", "energy_above_hull_meV_per_atom": 14, "magnetic_order": "ferrimagnetic"}, "notes_on_the_results": {"notes": ["The density has maxima away from the nuclei, whose 1.37 electrons per formula unit belong to no atom.", "Some are so faint that a small change of the density could remove them. Y has +1.02 e with them and about +0.88 without, so its charge is not settled.", "The basins leave out 4% of the cell, where the density is under 0.001 electrons per bohr³ or belongs to no atom."]}, "run_times": {"this_property": ["Our DFT code, r²SCAN single point with Bader charges (28 atoms, 6×6×6 k-mesh, spin-polarised): 3.8 min on 16 vCPUs (AMD EPYC)."]}}